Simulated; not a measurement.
{"formula": "CaPd2", "space_group": "P6_3/mmc", "property": "orbital make-up of the electronic states", "method": {"name": "r²SCAN, with Löwdin's projections of the states", "program": "our DFT code", "known_error": "In our tests on 61 crystals, our DFT code and VASP agreed within 0.05 eV on a centre and 1 point on a share nine times in ten, but another choice of orbitals often changes a share by 10 to 60% of itself, and typically moves a centre by 0.1 eV, or by 0.3 for an early metal's d and 0.7 for a metal's p."}, "notes": ["Our DFT code projects the states on free atoms' orbitals, made orthogonal by Löwdin's method, and our own script averages over energy, so counts and shares are approximate.", "A shell's centre is the mean energy of the middle 80% of its filled states, over all its element's atoms, and its marks are the means around their 10% and 90% points. Its count includes its share of the bonds, so a formally empty shell has one too.", "Energies are from the Fermi level, and states are counted down to −12 eV. A shell may have gaps between its marks, so its centre is a mean and needn't be a level. Weight in a distant band can pull a mark far out, and the centre too.", "Densities of states are of both spins, and are converged to about 5%, except beside narrow peaks and in dips. Those at the Fermi level are averaged over about 0.1 eV, so beside a steep edge they take in its tail.", "The rest of the states lies in shells that aren't named, such as most elements' outer s, or in no orbital, as between the atoms. Most metals' empty p shells aren't projected on, so their neighbours' counts and shares take in part of that weight.", "The empty d shell of Ca is projected on for the shares, and not for the counts.", "The d shell of Ca is wide enough to take in part of the neighbours' states, so its weight at the Fermi level can be too high."], "structure": {"cell": {"a": 5.414, "c": 8.898}, "sites": [["Ca", "4f", "1/3", "2/3", 0.0649], ["Pd", "2a", 0, 0, 0], ["Pd", "6h", 0.8315, 0.663, 0.25]], "relaxed_in": "r²SCAN", "starting_structure": "a calculated one from the Alexandria database"}, "values": {"filled_shells": {"Pd 4d": {"electrons_per_atom": 9.5, "centre_eV": -2.75, "lower_mark_eV": -4.2, "upper_mark_eV": -1.1}}, "states_at_the_fermi_level_per_eV_per_atom": 0.31, "mean_states_per_eV_per_atom_in_ranges_from_the_fermi_level": {"−1.5 to 0 eV": 0.82, "−0.3 to 0 eV": 0.28, "0 to 0.3 eV": 0.36, "0 to 1.5 eV": 0.4}, "shares_at_the_fermi_level_percent": {"Pd 4d": 54, "Ca 3d": 13, "the rest": 33}, "states_at_the_fermi_level_per_eV_per_atom_of_its_element": {"Ca 3d": 0.12, "Pd 4d": 0.25}}, "ground_state": {"method": "r²SCAN", "program": "our DFT code", "energy_above_hull_meV_per_atom": 23, "magnetic_order": "none"}, "notes_on_the_results": {"notes": ["Within 1.5 eV of the Fermi level the density of states, per eV and atom and averaged over about 0.1 eV, is highest (1.50) at the lower end of that range. Within 1.5 eV of the Fermi level it is lowest (0.25) at −0.15 eV.", "The remaining notes are on the crystal's structure and ground state.", "The crystal lies 23 meV per atom above another structure of this formula, one from the Materials Project in space group Fd-3m."]}, "run_times": {"this_property": ["Our DFT code, r²SCAN single point with density of states, 2 runs (12 atoms, 256 k-points, 1,568-point k-mesh for the density of states): 12 to 33 s each on 16 vCPUs.", "Of these, the runs added for the analysis of the shells (methods run: r²SCAN) used 8.8 vCPU-minutes.", "Of these, the runs added for the analysis of the Fermi level (methods run: r²SCAN) used 3.2 vCPU-minutes.", "A calculation may also rest on runs that weren't added for it."]}}